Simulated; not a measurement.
{"formula": "SrMgSn", "space_group": "Pnma", "property": "core-level binding energy in X-ray photoemission", "of": {"line": "Sn 3d5/2"}, "method": {"name": "HSE06 without the valence electrons' spin–orbit coupling, with a core electron lifted to the Fermi level on one atom in a supercell of 48 atoms, and the valence electrons relaxed (ΔSCF)", "program": "dft", "known_error": "In our tests without moments, this calculation in HSE06 put 15 measured lines of elements past Ti too low by 0.4 to 2.8 eV, so only differences between one element's crystals should be set against measurements."}, "notes": ["The energies are the calculation's own, with no measured line to set their scale. In the supercell, the DFT code's search for a lower state of the electrons was off. Satellites, vibrations and surfaces are left out."], "caution": "Some of these results are doubtful; see the notes after them.", "values": {"binding_energy_from_the_fermi_level_eV": 482.01, "counted_from": "the Fermi level"}, "structure": {"cell": {"a": 8.209, "b": 4.888, "c": 8.856}, "sites": [["Sr", "4c", 0.0109, 0.25, 0.1895], ["Mg", "4c", 0.1474, 0.25, 0.5678], ["Sn", "4c", 0.2788, 0.25, 0.8931]], "relaxed_in": "r²SCAN", "starting_structure": "a measured one from the Crystallography Open Database"}, "ground_state": {"method": "r²SCAN", "program": "dft", "energy_above_hull_meV_per_atom": 0, "magnetic_order": "none"}, "notes_on_the_results": {"notes": ["The crystal has few states at the Fermi level, so the lifted electron may raise that level in the supercell, and the energy with it. In r²SCAN such crystals' lines lay up to 0.8 eV above those with the electron taken out.", "The same calculation in plain r²SCAN gives 484.44 eV. Part of that difference is the core's own, and alike in all of the element's crystals.", "Its levels on this calculation's k-points leave a gap of 0.3 eV, above which the hole's electron has to lie, so the energies may be too high.", "The remaining notes are on the crystal's structure and ground state.", "The ground state's bands, in r²SCAN, touch or overlap only slightly, and that functional can close a real gap."]}, "run_times": {"this_property": ["HSE06 single point (12 atoms, 64 k-points): 43 s on 16 vCPUs (AMD EPYC).", "HSE06 ΔSCF core-level binding energy from a ground state and a spin-polarised core-hole run (48 atoms, 16 k-points): 69 min on 32 vCPUs (Intel Xeon).", "r²SCAN single point (12 atoms, 64 k-points): 7 s on 4 vCPUs (AMD EPYC).", "r²SCAN ΔSCF core-level binding energy from a ground state and a spin-polarised core-hole run (48 atoms, 16 k-points): 2.1 min on 16 vCPUs (AMD EPYC).", "Together these used 38 vCPU-hours."]}}